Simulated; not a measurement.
{"formula": "Sc2PtSi2", "space_group": "Immm", "property": "band gap", "method": {"name": "HSE06, without phonons or spin–orbit coupling", "program": "dft", "known_error": "In our tests HSE06 closed several narrow gaps, of up to 0.3 eV, and an optical one of 0.75 eV. A zero can also be false where the real crystal has a lower symmetry."}, "caution": "The crystal's structure or ground state is in some doubt; see the notes after the results.", "values": {"band_gap_eV": 0.0, "band_gap_with_spin_orbit_eV": null}, "structure": {"cell": {"a": 3.867, "b": 5.314, "c": 8.303}, "sites": [["Sc", "4i", 0, 0, 0.2925], ["Pt", "2b", 0, 0.5, 0.5], ["Si", "4g", 0, 0.2753, 0]], "relaxed_in": "r²SCAN", "starting_structure": "a calculated one from the Alexandria database"}, "ground_state": {"method": "r²SCAN", "program": "dft", "energy_above_hull_meV_per_atom": 81, "band_gap_eV": 0.0, "band_gap_with_spin_orbit_eV": 0.0, "magnetic_order": "none"}, "notes_on_the_results": {"notes": ["HSE06 with spin–orbit coupling wasn't run, since so plain a metal would have no gap with it either.", "The remaining notes are on the crystal's structure and ground state.", "Another structure of this formula, one from OQMD in space group P4/mbm, lies 80 meV per atom below the crystal."]}, "run_times": {"this_property": ["HSE06 single point with band energies (5 atoms, 256 k-points, bands at 7 k-points): 10 s on 16 vCPUs (AMD EPYC)."]}}